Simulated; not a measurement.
{"formula": "Ba4NdMn3O12", "space_group": "R-3m", "property": "phonon spectrum", "method": {"name": "harmonic phonons by finite displacements in r²SCAN+U", "program": "Our DFT code for the forces and phonopy 4.13 for the interpolation, with our own scripts for the force constants and sums", "known_error": "In our tests on crystals that r²SCAN makes magnetic metals, the highest optical frequency at Γ, without any longitudinal shift, was typically 4% from the measured one and at worst 19% (12 crystals), but it gave a stable ferromagnet (hcp Co) a large imaginary mode in two programs."}, "notes": ["The force constants are from frozen waves at 4 distinct wavevectors, on a superlattice that is at least 11 Å across. The softest waves were calculated again with more k-points.", "The electrons are smeared by 0.15 eV, which weakens any anomaly that comes from the Fermi surface.", "The sums over the modes are given whether or not the crystal survives to each temperature, and leave out anharmonicity, thermal expansion, the electrons' part and the spins' part.", "The sums also lack the part of the 4f electrons that are held in the core.", "The k-points can move a metal's low modes far: in our tests a denser mesh raised one by half in one metal, and made a large imaginary one real in another.", "An instability that the Fermi surface causes between the calculated wavevectors could be missed, as could a weak one to a uniform strain.", "The Debye temperature is that of a Debye spectrum with the same mean frequency, and can lie far from the usual one, which rests on the sound waves.", "The dispersion's lines are in the reciprocal axes of the conventional cell, and run from Γ up to the wave that doubles the primitive cell. A point with * is interpolated, which is least sure for the lowest branches, and can make a real mode imaginary.", "Wavevectors q are in the reciprocal axes of the conventional cell.", "Our tests of these vibrations against measurement had no crystal with a partly filled 4f shell in the core.", "The remaining notes are on the crystal's structure and ground state.", "Nd is calculated as trivalent, with its 4f electrons held in the core, so their moment and levels are left out. Its PAW file is pslibrary's, regenerated with an added f projector that was set by agreement with VASP.", "r²SCAN+U can choose the wrong magnetic order, or give one to a crystal that really has none."], "caution": "Some of these results are doubtful; see the notes after them.", "values": {"has_imaginary_modes": false, "highest_frequency_cm-1": 771, "optical_frequencies_at_gamma_cm-1": [32, 32, 71, 76, 76, 78, 80, 83, 89, 98, 98, 108, 108, 109, 109, 131, 135, 135, 163, 163, 167, 209, 221, 221, 224, 224, 250, 257, 279, 287, 287, 307, 307, 316, 316, 368, 395, 395, 402, 407, 407, 418, 418, 450, 498, 502, 502, 506, 506, 587, 602, 604, 604, 619, 623, 623, 771], "frequencies_at_zone_boundary_cm-1": {"q = (0, 1/2, 1)": [28, 63, 65, 69, 74, 78, 80, 82, 84, 86, 93, 96, 96, 97, 102, 128, 131, 137, 157, 159, 166, 167, 173, 192, 192, 203, 241, 246, 247, 248, 273, 281, 294, 298, 313, 318, 324, 324, 355, 391, 392, 402, 412, 416, 442, 442, 452, 475, 502, 508, 533, 540, 560, 578, 588, 594, 623, 629, 630, 757], "q = (0, 0, 3/2)": [32, 32, 40, 40, 50, 56, 56, 70, 83, 85, 101, 101, 101, 107, 107, 108, 108, 110, 136, 139, 143, 143, 158, 158, 198, 198, 212, 213, 247, 247, 249, 281, 281, 309, 309, 318, 318, 337, 337, 394, 394, 406, 407, 407, 418, 418, 449, 484, 501, 501, 507, 507, 586, 602, 602, 608, 621, 625, 625, 771], "q = (1/2, 0, 1/2)": [54, 63, 69, 71, 72, 78, 82, 84, 87, 88, 93, 95, 97, 102, 118, 120, 134, 134, 148, 152, 152, 160, 187, 194, 210, 213, 219, 236, 236, 240, 277, 284, 286, 298, 308, 321, 330, 331, 375, 388, 394, 404, 412, 414, 439, 440, 446, 470, 501, 510, 525, 545, 569, 575, 592, 597, 618, 622, 630, 761]}, "dispersion_cm-1": {"(ζ, 0, 0)": {"ζ = 0": [0, 0, 0, 32, 32, 71, 76, 76, 78, 80, 83, 89, 98, 98, 108, 108, 109, 109, 131, 135, 135, 163, 163, 167, 209, 221, 221, 224, 224, 250, 257, 279, 287, 287, 307, 307, 316, 316, 367, 395, 395, 403, 407, 407, 418, 418, 450, 498, 501, 501, 506, 506, 587, 601, 604, 604, 619, 623, 623, 771], "ζ = 3/4*": [41, 54, 58, 59, 67, 72, 75, 76, 82, 91, 97, 100, 100, 106, 110, 117, 119, 123, 143, 143, 144, 152, 162, 172, 204, 206, 222, 225, 239, 252, 262, 283, 292, 302, 304, 320, 320, 328, 355, 394, 396, 401, 408, 417, 421, 432, 449, 479, 501, 509, 513, 526, 574, 586, 597, 611, 613, 628, 628, 766], "ζ = 3/2": [28, 63, 65, 69, 74, 78, 80, 82, 84, 86, 93, 96, 96, 97, 102, 128, 131, 137, 157, 159, 166, 167, 173, 192, 192, 203, 241, 246, 247, 248, 273, 281, 294, 298, 313, 318, 324, 324, 355, 391, 392, 402, 412, 416, 442, 442, 452, 475, 502, 508, 533, 540, 560, 578, 588, 594, 623, 629, 630, 757]}, "(ζ, ζ, 0)": {"ζ = 0": [0, 0, 0, 32, 32, 71, 76, 76, 78, 80, 83, 89, 98, 98, 108, 108, 109, 109, 131, 135, 135, 163, 163, 167, 209, 221, 221, 224, 224, 250, 257, 279, 287, 287, 307, 307, 316, 316, 367, 395, 395, 403, 407, 407, 418, 418, 450, 498, 501, 501, 506, 506, 587, 601, 604, 604, 619, 623, 623, 771], "ζ = 1/3*": [52, 58, 67, 68, 72, 81, 82, 85, 87, 92, 95, 97, 109, 113, 121, 126, 132, 134, 143, 155, 162, 171, 177, 179, 209, 210, 234, 238, 243, 253, 277, 288, 292, 294, 304, 322, 325, 331, 365, 388, 399, 399, 415, 415, 443, 444, 448, 467, 505, 507, 545, 546, 549, 574, 587, 598, 623, 627, 627, 756], "ζ = 1/2": [28, 63, 65, 69, 74, 78, 80, 82, 84, 86, 93, 96, 96, 97, 102, 128, 131, 137, 157, 159, 166, 167, 173, 192, 192, 203, 241, 246, 247, 248, 273, 281, 294, 298, 313, 318, 324, 324, 355, 391, 392, 402, 412, 416, 442, 442, 452, 475, 502, 508, 533, 540, 560, 578, 588, 594, 623, 629, 630, 757]}, "(0, 0, ζ)": {"ζ = 0": [0, 0, 0, 32, 32, 71, 76, 76, 78, 80, 83, 89, 98, 98, 108, 108, 109, 109, 131, 135, 135, 163, 163, 167, 209, 221, 221, 224, 224, 250, 257, 279, 287, 287, 307, 307, 316, 316, 367, 395, 395, 403, 407, 407, 418, 418, 450, 498, 501, 501, 506, 506, 587, 601, 604, 604, 619, 623, 623, 771], "ζ = 3/4*": [13, 13, 38, 38, 39, 68, 68, 70, 82, 84, 86, 99, 99, 99, 108, 108, 108, 108, 124, 138, 138, 161, 161, 162, 205, 205, 211, 229, 240, 240, 250, 283, 283, 307, 309, 309, 316, 316, 359, 394, 394, 404, 407, 407, 418, 418, 450, 491, 501, 501, 507, 507, 587, 603, 603, 605, 620, 624, 624, 771], "ζ = 3/2": [32, 32, 40, 40, 50, 56, 56, 70, 83, 85, 101, 101, 101, 107, 107, 108, 108, 110, 136, 139, 143, 143, 158, 158, 198, 198, 212, 213, 247, 247, 249, 281, 281, 309, 309, 318, 318, 337, 337, 394, 394, 406, 407, 407, 418, 418, 449, 484, 501, 501, 507, 507, 586, 602, 602, 608, 621, 625, 625, 771]}}, "density_of_states": {"bin_width_cm-1": 40, "percent_of_modes": [1, 11, 15, 9, 5, 6, 5, 8, 4, 5, 7, 4, 5, 3, 5, 6, 0, 0, 1, 1]}, "mean_frequency_cm-1": 292, "mean_frequency_by_element_cm-1": {"Ba": 86, "Nd": 143, "Mn": 316, "O": 368}, "debye_temperature_of_the_mean_frequency_K": 560, "widest_gap_cm-1": 124, "branch_groups": [{"branches": 39, "range_cm-1": [0, 375], "kinetic_energy_percent": {"O": 46, "Ba": 31, "Mn": 15}}, {"branches": 8, "range_cm-1": [388, 452], "kinetic_energy_percent": {"O": 80, "Mn": 19}}, {"branches": 12, "range_cm-1": [467, 632], "kinetic_energy_percent": {"O": 88, "Mn": 12}}, {"branches": 1, "range_cm-1": [756, 771], "kinetic_energy_percent": {"O": 93}}], "zero_point_energy_meV_per_atom": 54.3, "vibrational_free_energy_meV_per_atom": {"50 K": 54, "100 K": 51, "200 K": 37, "298 K": 15, "600 K": -91, "1000 K": -289}, "vibrational_entropy_J_per_K_mol_atoms": {"50 K": 2.9, "100 K": 8.3, "200 K": 17.9, "298 K": 25.4, "600 K": 41.0, "1000 K": 53.3}, "isochoric_heat_capacity_J_per_K_mol_atoms": {"50 K": 5.3, "100 K": 10.6, "200 K": 17.2, "298 K": 20.5, "600 K": 23.6, "1000 K": 24.4}, "isochoric_specific_heat_at_298_K_J_per_g_K": 0.389, "mean_on_site_force_constant_N_per_m": {"Ba": 69, "Nd": 208, "Mn": 398, "O": 157}, "rms_displacement_along_one_axis_at_298_K_Å": {"Ba": 0.1, "Nd": 0.074, "Mn": 0.074, "O": 0.114}, "rms_displacement_along_one_axis_at_0_K_Å": {"Ba": 0.04, "Nd": 0.032, "Mn": 0.037, "O": 0.064}, "rms_displacement_by_axis_at_298_K_Å": {"Ba": {"c": 0.115, "perpendicular to c": 0.092}, "Nd": {"c": 0.068, "perpendicular to c": 0.077}, "Mn": {"c": 0.077, "perpendicular to c": 0.073}, "O": {"c": 0.122, "perpendicular to c": 0.11}}}, "structure": {"cell": {"a": 5.832, "c": 29.339}, "sites": [["Ba", "6c", 0, 0, 0.1309], ["Ba", "6c", 0, 0, 0.2769], ["Nd", "3a", 0, 0, 0], ["Mn", "3b", 0, 0, 0.5], ["Mn", "6c", 0, 0, 0.4127], ["O", "18h", 0.1458, 0.8542, 0.4592], ["O", "18h", 0.1545, 0.8455, 0.6184]], "relaxed_in": "r²SCAN+U (U = 1.7 eV on Mn)", "starting_structure": "a calculated one from the Materials Project"}, "ground_state": {"method": "r²SCAN+U", "program": "our DFT code", "energy_above_hull_meV_per_atom": 39, "magnetic_order_without_4f_moments": "ferromagnetic", "kind_of_order_is_decided_in_this_method": false}, "notes_on_the_results": {"notes": ["The zone's boundary is listed only where a wave doubles the cell. The softest mode there has 42% of its kinetic energy on Ba, 22% on Nd, 19% on Mn and 18% on O.", "It's calculated as a metal, without LO–TO splitting, so if the real crystal has a gap, the top of each band of modes may be too low.", "The forces are those of its calculated ferromagnetic order at 0 K.", "The remaining notes are on the crystal's structure and ground state.", "The magnetic order is undecided, since the lowest states are too close to rank with confidence.", "The ground state's Fermi level lies about 0.1 eV below a gap of about 2.7 eV, with 1 hole between them for every 20 atoms. A functional without exact exchange, or a high symmetry, can spread out a carrier that the real crystal traps.", "The crystal comes out as a metal with its U, which suits insulators: a U favours moments, and an order of charges or orbitals that would open a gap can be missed."]}, "run_times": {"this_property": ["Our DFT code, r²SCAN+U single point, 96 runs (spin-polarised): from 21 s (20 atoms, 200 k-points) to 5.5 min (40 atoms, 196 k-points) on 16 vCPUs (AMD EPYC), summing to 4.5 h.", "phonopy, phonon spectrum and thermal properties from given force constants (20 atoms): 2 s on 4 vCPUs (AMD EPYC).", "phonopy, phonon density of states from given force constants (20 atoms): 2 s on 4 vCPUs (AMD EPYC).", "phonopy, phonon dispersion from given force constants (20 atoms): 2 s on 4 vCPUs (AMD EPYC).", "Together these used 72 vCPU-hours."]}}